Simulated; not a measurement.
{"reaction": "Si(NHMe)4 → SiH(NHMe)3 + HN=CH2", "what": "β-Hydride elimination from NHMe in tetrakis(methylamino)silane, in the gas", "ligands": {"NHMe": "methylamido"}, "about": "Each species is calculated as one uncharged molecule in vacuum, in its lowest form found, whatever its form in a real solid, liquid or vapour. Molecules are chosen to fill series, and some have never been made.", "series": ["β-Hydride elimination from NHMe in M(NHMe)4, in the gas", "β-Hydride elimination from X in SiX4, in the gas", "β-Hydride elimination from NHMe in Si(NHMe)Z3, in the gas"], "method": {"program": "The DFT code, in Gaussian basis sets, with all electrons and scalar relativity (X2C).", "structures": "Shapes, conformers and spins were searched with the learned potential OrbMol-v2. The lowest few of each spin were then relaxed in PBE0-D3(BJ), which also gave the harmonic vibrations. That used x2c-TZVPPall on C and H, and the energies' basis on other atoms.", "energies": "Single points on those structures, each with a search for lower electronic states, in x2c-TZVPPall (quadruple zeta from K on) with added diffuse functions, and with no counterpoise correction. Open shells are unrestricted, and so is a singlet where that lowers it. Each species has the spin that is lowest in ωB97M-V, which is the main method. ωB97M(2) is a double hybrid.", "CCSD(T)": "On restricted Hartree–Fock orbitals, in x2c-TZVPPall, plus MP2's change on going to x2c-QZVPPall with added diffuse functions. Hf to Hg instead have cc-pwCVTZ-PP and cc-pwCVQZ-PP, with core potentials. The valence is correlated, with any shells just under it, and the rest is frozen. It isn't extrapolated to a complete basis.", "thermal_terms": "An ideal gas at 1 bar, of rigid rotors with PBE0-D3(BJ)'s unscaled harmonic vibrations. The entropy of modes under about 100 cm⁻¹ is damped by Grimme's formula. Only one conformer counts, so entropies and free energies of floppy molecules are rough. All the methods share these terms, and the spin–orbit shift.", "charges_and_bond_orders": "Intrinsic charges and spin populations come from the DFT code's own form of intrinsic atomic orbitals, and bond orders are Wiberg–Mayer indices in similar orbitals.", "spin_orbit_coupling": "Only degenerate radicals' first-order lowering is counted, from their PBE0 orbitals, or for a free atom from the DFT code's built-in PBE atom."}, "check_against_measurements": "This kind of step is unchecked, as the check had no such case. On 16 measured enthalpies of reductive elimination (of H2, CH4, SiH4 or a halogen, mostly from groups 13 and 14), ωB97M-V is off by a mean of 11 kJ/mol (3.7%), and passes the marks that were set beforehand.", "check_of_the_search": "Of 139 random reactions that were searched again, with 2.5 times the effort and other random starts, 0 of 263 species and 2 of 32 saddles came out over 4 kJ/mol lower. The largest fall in a barrier was 41 kJ/mol (13%). The reaction enthalpies moved by a mean of 0.1 kJ/mol (0.04%). That leaves out 1 whose repeat hadn't ended.", "products_less_reactants": {"enthalpy_at_298_K_kJ_per_mol": {"ωB97M-V": 180.3, "PBE0-D3(BJ)": 188.7, "r²SCAN-D4": 184.3, "ωB97M(2)": 178.4, "CCSD(T)": 174.7}, "agreement": "The 5 values agree on its sign. They span 14 kJ/mol, or 8% of ωB97M-V's.", "its_parts_kJ_per_mol": {"ωB97M-V electronic energy": 196.2, "spin–orbit shift": 0.0, "PBE0-D3(BJ) zero-point energy": -18.0, "heating to 298 K": 2.0}, "PBE0-D3(BJ)_entropy_at_298_K_J_per_mol_K": 181, "ωB97M-V_Gibbs_energy_at_1_bar_kJ_per_mol": {"298 K": 126, "500 K": 89, "700 K": 53}, "D3(BJ)_dispersion's_part_of_PBE0's_value_kJ_per_mol": 13.0}, "barrier": {"path": "One step, in the reactant's spin, in which a hydrogen moves from the ligand's β carbon to the centre, through a four-membered ring. No other mechanism was searched, and one may be faster.", "search": "It's the lowest found in 40 tries with the learned potential OrbMol-v2, refined in PBE0-D3(BJ). Only the potential's own saddle, which lies close by, was followed downhill to both sides.", "check_against_measurements": "This reaction counts as unchecked, as the check had too few cases like it. A check on 9 measured activation energies (of β-hydride elimination from alkyls of B, Al and Ga, and of the decay of SiH4, Si2H6 and GeH4) missed its marks, as only 5 gave a saddle in PBE0. With ωB97M-V added for such saddles, 9 of the same cases give one, and ωB97M-V is off by a mean of 10 kJ/mol (6.3%), and most on Si2H6, whose saddle lies under its products. Its changes between like molecules are 83% off, and too few are clear for a verdict.", "from_the_separate_reactants_to_the_saddle_without_tunnelling": {"enthalpy_at_298_K_kJ_per_mol": {"ωB97M-V": 330.1, "PBE0-D3(BJ)": 322.3, "r²SCAN-D4": 313.6, "ωB97M(2)": 331.9, "CCSD(T)": 331.6}, "agreement": "The 5 values agree on its sign. They span 18 kJ/mol, or 6% of ωB97M-V's.", "its_parts_kJ_per_mol": {"ωB97M-V electronic energy": 345.8, "spin–orbit shift": 0.0, "PBE0-D3(BJ) zero-point energy": -12.8, "heating to 298 K": -2.9}, "PBE0-D3(BJ)_entropy_at_298_K_J_per_mol_K": -10, "ωB97M-V_Gibbs_energy_at_1_bar_kJ_per_mol": {"298 K": 333, "500 K": 334, "700 K": 335}, "D3(BJ)_dispersion's_part_of_PBE0's_value_kJ_per_mol": -1.5}, "saddle_in_PBE0-D3(BJ)": {"imaginary_wavenumber_cm⁻¹": 604, "breaking": [{"bond": "C–H", "length_Å": 1.98, "order": 0.16}, {"bond": "Si–N", "length_Å": 1.931, "order": 0.45}], "forming": [{"bond": "Si–H", "length_Å": 1.676, "order": 0.49}], "moving_hydrogen's_intrinsic_charge_e": -0.3, "centre's_intrinsic_charge_e": 1.35, "atoms_Å": "Si 0.000 0.000 0.000; C -0.736 0.811 2.656; N -0.498 -0.175 1.637; H -0.439 1.791 2.281; H -1.792 0.880 2.944; H -0.157 0.606 3.563; H -0.725 -1.121 1.902; C 1.991 1.933 -0.753; N 1.435 0.605 -0.740; H 2.261 2.259 -1.765; H 1.247 2.631 -0.364; H 2.884 2.025 -0.125; H 2.063 -0.098 -1.099; C -1.688 1.239 -1.358; N -1.558 -0.031 -1.140; H -2.644 1.758 -1.290; H -0.464 1.603 0.155; H -0.864 1.778 -1.805; H -2.373 -0.512 -0.788; C 1.395 -2.434 0.289; N 0.262 -1.735 -0.271; H 1.230 -3.516 0.314; H 2.347 -2.265 -0.242; H 1.554 -2.109 1.320; H 0.061 -2.044 -1.209"}}, "rates": {"method": "Transition-state theory for this one path, with no tunnelling or recrossing. It's capped where the step or its reverse would outrun the collisions of hard spheres 5 Å across. It's the forward rate alone, in the high-pressure limit, so a small molecule at a reactor's pressure can be far slower, and a surface far faster. The rates aren't checked against measurements, and an error of 10 kJ/mol changes one 8-fold at 300 °C. The methods share their entropies, whose error can be tenfold too, and isn't in the spread.", "200 °C": {"log10_of_the_rate_per_s": {"ωB97M-V": -23.9, "PBE0-D3(BJ)": -23.0, "r²SCAN-D4": -22.1, "ωB97M(2)": -24.1, "CCSD(T)": -24.0}, "spread_across_methods_in_powers_of_ten": 2.0, "in_ωB97M-V": {"set_by": "the saddle", "ΔH_kJ_per_mol": 329, "log10_of_the_prefactor_of_exp(−ΔH/RT)_per_s": 12.4}}, "300 °C": {"log10_of_the_rate_per_s": {"ωB97M-V": -17.4, "PBE0-D3(BJ)": -16.7, "r²SCAN-D4": -15.9, "ωB97M(2)": -17.6, "CCSD(T)": -17.6}, "spread_across_methods_in_powers_of_ten": 1.7, "in_ωB97M-V": {"set_by": "the saddle", "ΔH_kJ_per_mol": 329, "log10_of_the_prefactor_of_exp(−ΔH/RT)_per_s": 12.5}}, "400 °C": {"log10_of_the_rate_per_s": {"ωB97M-V": -12.9, "PBE0-D3(BJ)": -12.3, "r²SCAN-D4": -11.6, "ωB97M(2)": -13.0, "CCSD(T)": -13.0}, "spread_across_methods_in_powers_of_ten": 1.4, "in_ωB97M-V": {"set_by": "the saddle", "ΔH_kJ_per_mol": 329, "log10_of_the_prefactor_of_exp(−ΔH/RT)_per_s": 12.6}}}, "species": [{"species": "Si(NHMe)4", "name": "tetrakis(methylamino)silane", "formula": "C4H16N4Si", "spin": "singlet", "starts_relaxed": {"by the learned potential": 44, "by DFT, until clearly higher": 3}, "in_PBE0-D3(BJ)": {"bonds_to_the_centre": [{"ligand": "NHMe", "count": 4, "distances_Å": {"Si–N": 1.717}, "bond_order": 0.83, "relaxed_force_constant_N_per_m": 403, "ligand's_intrinsic_charge_e": -0.38}], "angles_degrees": {"N–Si–N": [102, 105, 122]}, "centre's_charge_e": {"intrinsic": 1.51, "Bader": 3.16}, "dipole_moment_D": 0.0, "highest_filled_level_eV": -5.98, "orbital_gap_eV": 5.73, "zero_point_energy_kJ_per_mol": 579.1, "entropy_at_298_K_J_per_mol_K": 475, "strongest_harmonic_infrared_bands_[cm⁻¹,km/mol]": [[1144, 207], [1155, 268], [1417, 195], [3001, 418], [3054, 177]], "atoms_Å": "Si 0.000 0.000 0.000; C -1.044 -1.401 2.190; N -0.310 -0.272 1.667; H -0.953 -2.241 1.500; H -0.647 -1.727 3.157; H -2.115 -1.201 2.318; H -0.354 0.542 2.258; C 1.474 2.103 -1.120; N 0.997 1.397 0.048; H 0.774 1.952 -1.943; H 1.541 3.180 -0.940; H 2.458 1.759 -1.463; H 1.600 1.496 0.848; C -2.020 1.603 -1.094; N -1.258 0.375 -1.106; H -2.290 1.920 -2.107; H -2.945 1.535 -0.507; H -1.416 2.398 -0.654; H -1.761 -0.402 -1.501; C 1.591 -2.306 0.024; N 0.571 -1.501 -0.608; H 1.401 -3.375 -0.111; H 2.602 -2.096 -0.347; H 1.593 -2.108 1.097; H 0.516 -1.636 -1.604"}}, {"species": "SiH(NHMe)3", "name": "tris(methylamino)silane", "formula": "C3H13N3Si", "spin": "singlet", "starts_relaxed": {"by the learned potential": 32, "by DFT, until clearly higher": 3}, "in_PBE0-D3(BJ)": {"bonds_to_the_centre": [{"ligand": "H", "count": 1, "distances_Å": {"Si–H": 1.491}, "bond_order": 0.85, "relaxed_force_constant_N_per_m": 270, "ligand's_intrinsic_charge_e": -0.2}, {"ligand": "NHMe", "count": 3, "distances_Å": {"Si–N": 1.711}, "bond_order": 0.86, "relaxed_force_constant_N_per_m": 428, "ligand's_intrinsic_charge_e": -0.36}], "angles_degrees": {"H–Si–N": [102, 105, 120], "N–Si–N": [103, 106, 122]}, "centre's_charge_e": {"intrinsic": 1.3, "Bader": 3.06}, "dipole_moment_D": 0.93, "highest_filled_level_eV": -6.25, "orbital_gap_eV": 6.05, "zero_point_energy_kJ_per_mol": 456.0, "entropy_at_298_K_J_per_mol_K": 429, "strongest_harmonic_infrared_bands_[cm⁻¹,km/mol]": [[909, 200], [1157, 242], [2177, 169], [3005, 294], [3058, 120]], "atoms_Å": "Si 0.000 0.000 0.000; H -1.184 0.358 -0.834; C -0.203 1.100 2.582; N -0.146 -0.046 1.704; H 0.222 1.964 2.070; H -1.225 1.364 2.878; H 0.380 0.937 3.494; H -0.529 -0.886 2.104; C 0.219 -2.180 -1.734; N 0.344 -1.632 -0.403; H -0.540 -1.620 -2.286; H -0.108 -3.223 -1.708; H 1.147 -2.132 -2.317; H 0.991 -2.135 0.184; C 2.439 1.389 0.171; N 1.100 1.265 -0.356; H 2.520 0.806 1.091; H 3.210 1.024 -0.517; H 2.680 2.426 0.425; H 0.921 1.825 -1.172"}}, {"species": "HN=CH2", "name": "methanimine", "formula": "CH3N", "smiles": "C=N", "spin": "singlet"}], "run_times": ["search over shapes, conformers and spins, with the learned potential OrbMol-v2, 3 runs (5 to 25 atoms): 16 to 153 s each on 4 vCPUs (AMD EPYC).", "PBE0-D3(BJ) relaxations and vibrations, in the DFT code, 2 runs (20 to 25 atoms): 133 to 141 s each on 8 vCPUs (AMD EPYC).", "single points in four functionals, with PBE0's charges and bond orders, in the DFT code, 3 runs (20 to 25 atoms): 96 to 150 s each on 8 vCPUs (AMD EPYC).", "PBE0-D3(BJ) relaxations and vibrations, in the DFT code (5 atoms): 31 s on 4 vCPUs (AMD EPYC).", "single points in four functionals, with PBE0's charges and bond orders, in the DFT code (5 atoms): 21 s on 4 vCPUs (AMD EPYC).", "CCSD(T) in a triple-zeta basis, and MP2 in a quadruple-zeta one, in the DFT code, 2 runs (25 atoms): 404 to 461 s each on 32 vCPUs (AMD EPYC, Intel Xeon).", "CCSD(T) in a triple-zeta basis, and MP2 in a quadruple-zeta one, in the DFT code (20 atoms): 239 s on 16 vCPUs (AMD EPYC).", "CCSD(T) in a triple-zeta basis, and MP2 in a quadruple-zeta one, in the DFT code (5 atoms): 10 s on 4 vCPUs (AMD EPYC).", "search for the saddle point, with the learned potential OrbMol-v2 (25 atoms): 731 s on 4 vCPUs (AMD EPYC).", "PBE0-D3(BJ) saddle search and vibrations, in the DFT code (25 atoms): 180 s on 8 vCPUs (AMD EPYC)."]}